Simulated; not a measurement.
{"formula": "LaInTe2", "space_group": "R-3m", "property": "Bader charges", "method": {"name": "r²SCAN+rVV10, with Bader's analysis of the density", "program": "our DFT code", "known_error": "In our tests on over 100 crystals, our DFT code's and VASP's mean charges of an element differed by 0.01 e in the median, and by about 0.3 e at most, in perchlorates, where our DFT code's match a calculation with all the electrons."}, "notes": ["A Bader charge is not an oxidation state: in a salt it's usually smaller, and in an alloy it also counts how the atoms share the space.", "Our own script averages the atoms' charges, and gives any maximum of the density on a bond between two like atoms of a non-metal or metalloid to those atoms.", "The values leave out spin–orbit coupling.", "The remaining notes are on the crystal's structure and ground state.", "The crystal lies 113 meV per atom above another structure of this formula, one from Alexandria in space group Amm2."], "caution": "The crystal's structure or ground state is in some doubt; see the notes after the results.", "values": {"mean_charges_e": {"La": 1.7, "In": 0.55, "Te": -1.13}, "mean_basin_volumes_Å3": {"La": 24.0, "In": 30.7, "Te": 45.7}}, "structure": {"cell": {"a": 4.586, "c": 24.047}, "sites": [["La", "3a", 0, 0, 0], ["In", "3b", 0, 0, 0.5], ["Te", "6c", 0, 0, 0.2563]], "relaxed_in": "r²SCAN+rVV10", "starting_structure": "a calculated one from the Alexandria database"}, "ground_state": {"method": "r²SCAN+rVV10", "program": "our DFT code", "energy_above_hull_meV_per_atom": 113, "magnetic_order": "none"}, "notes_on_the_results": {"notes": ["The remaining notes are on the crystal's structure and ground state.", "In r²SCAN+rVV10, a gap as narrow as this crystal's is often half the real one, or less."]}, "run_times": {"this_property": ["Our DFT code, r²SCAN+rVV10 single point with Bader charges (4 atoms, 256 k-points): 10 s on 4 vCPUs (AMD EPYC)."]}}